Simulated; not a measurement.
{"formula": "C4H7I2NS2", "space_group": "Cc", "property": "orbital make-up of the electronic states", "method": {"name": "r²SCAN+rVV10, with Löwdin's projections of the states", "program": "our DFT code", "known_error": "In our tests on 61 crystals, our DFT code and VASP agreed within 0.05 eV on a centre and 1 point on a share nine times in ten, but another choice of orbitals often changes a share by 10 to 60% of itself, and typically moves a centre by 0.1 eV, or by 0.3 for an early metal's d and 0.7 for a metal's p."}, "notes": ["Our DFT code projects the states on free atoms' orbitals, made orthogonal by Löwdin's method, and our own script averages over energy, so counts and shares are approximate.", "A shell's centre is the mean energy of the middle 80% of its filled states, over all its element's atoms, and its marks are the means around their 10% and 90% points. Its count includes its share of the bonds, so a formally empty shell has one too.", "What a shell has below the lowest energy that is counted, as in the 2s bands of N, O and F, is left out, so its count can be short.", "Energies are from the valence-band top, and states are counted down to −12 eV. A shell may have gaps between its marks, so its centre is a mean and needn't be a level. Weight in a distant band can pull a mark far out, and the centre too.", "The shares of the highest filled and the lowest empty state are means over any states that are degenerate with them. Those within 0.3 eV can differ, since a flatter band nearby can outweigh that state.", "The rest of the states lies in shells that aren't named, such as most elements' outer s, or in no orbital, as between the atoms.", "These states are calculated without spin–orbit coupling, which would split I 5p.", "The remaining notes are on the crystal's structure and ground state.", "In a crystal of molecules, the gap in r²SCAN+rVV10 was typically 35 to 45% narrower than by G₀W₀ in our tests.", "With spin–orbit coupling a gap in r²SCAN+rVV10 is usually too narrow, so it needn't be nearer the real one than the gap without."], "values": {"filled_shells": {"C 2p": {"electrons_per_atom": 2.8, "centre_eV": -5.53, "lower_mark_eV": -8.7, "upper_mark_eV": -3.5}, "H 1s": {"electrons_per_atom": 0.7, "centre_eV": -5.55, "lower_mark_eV": -9.1, "upper_mark_eV": -2.8}, "N 2p": {"electrons_per_atom": 3.0, "centre_eV": -5.5, "lower_mark_eV": -9.9, "upper_mark_eV": -0.6}, "S 3p": {"electrons_per_atom": 4.0, "centre_eV": -2.72, "lower_mark_eV": -6.5, "upper_mark_eV": -0.6}, "I 5p": {"electrons_per_atom": 5.1, "centre_eV": -1.18, "lower_mark_eV": -3.6, "upper_mark_eV": -0.1}}, "shares_within_0.3_eV_of_the_valence_band_top_percent": {"I 5p": 81, "S 3p": 10, "N 2p": 5, "C 2p": 2, "H 1s": 1, "the rest": 1}, "shares_within_0.3_eV_of_the_conduction_band_bottom_percent": {"I 5p": 67, "S 3p": 22, "C 2p": 3, "H 1s": 1, "the rest": 7}, "shares_of_the_highest_filled_state_percent": {"I 5p": 85, "S 3p": 12, "C 2p": 1, "N 2p": 1, "the rest": 1}, "shares_of_the_lowest_empty_state_percent": {"I 5p": 66, "S 3p": 21, "C 2p": 4, "H 1s": 1, "N 2p": 1, "the rest": 8}}, "structure": {"cell": {"a": 16.003, "b": 5.895, "c": 12.451, "beta": 126.79}, "sites": [["C", "4a", 0, 0.0565, 0], ["C", "4a", 0.0287, 0.2048, 0.1171], ["C", "4a", 0.3782, 0.1443, 0.3886], ["C", "4a", 0.4079, 0.3873, 0.2541], ["H", "4a", 0.0401, 0.1088, 0.1994], ["H", "4a", 0.0685, 0.0201, 0.0035], ["H", "4a", 0.0981, 0.3062, 0.1548], ["H", "4a", 0.3355, 0.3152, 0.1683], ["H", "4a", 0.4028, 0.4278, 0.7479], ["H", "4a", 0.4733, 0.3293, 0.2549], ["H", "4a", 0.4641, 0.3954, 0.9963], ["N", "4a", 0.425, 0.3168, 0.3773], ["S", "4a", 0.2889, 0.0206, 0.7553], ["S", "4a", 0.4194, 0.0998, 0.5514], ["I", "4a", 0.1278, 0.4246, 0.4534], ["I", "4a", 0.2154, 0.2859, 0.8527]], "relaxed_in": "r²SCAN+rVV10", "starting_structure": "a measured one from the Crystallography Open Database"}, "ground_state": {"method": "r²SCAN+rVV10", "program": "our DFT code", "energy_above_hull_meV_per_atom": 154, "magnetic_order": "none"}, "notes_on_the_results": {"notes": ["The remaining notes are on the crystal's structure and ground state.", "Its volume ends 6% smaller than in the measured structure from which it began. The calculation leaves out thermal and zero-point expansion."]}, "run_times": {"this_property": ["Our DFT code, r²SCAN+rVV10 single point with density of states (32 atoms, 5×5×5 k-mesh, 11×11×11 k-mesh for the density of states): 4.0 min on 16 vCPUs (AMD EPYC)."]}}